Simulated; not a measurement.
{"formula": "CaYCuS3", "space_group": "Cmcm", "property": "elastic stiffness", "method": {"name": "r²SCAN, from the stresses under strains of about 1% with the atoms relaxed, at 0 K", "program": "dft", "known_error": "In our tests of r²SCAN on semiconductors and insulators without moments, the bulk modulus was typically 6% from the measured one (167 crystals), and the shear modulus 4%, mostly too high (57)."}, "notes": ["The constants are the independent ones, in Voigt's notation, with x along a and y in the plane of a and b.", "The remaining notes are on the crystal's structure and ground state.", "r²SCAN puts Cu's and Ag's filled d levels too high, so such a compound's gap is typically 0.6 to 1.1 eV too narrow, and can close."], "structure": {"cell": {"a": 3.844, "b": 12.569, "c": 10.254}, "sites": [["Ca", "4c", 0, 0.246, 0.25], ["Y", "4a", 0, 0, 0], ["Cu", "4c", 0, 0.5231, 0.25], ["S", "4c", 0, 0.9144, 0.25], ["S", "8f", 0, 0.3599, 0.5764]], "relaxed_in": "r²SCAN", "starting_structure": "a calculated one, made by putting other elements into a structure from the Materials Project or the Crystallography Open Database and relaxing it with the learned potential PET-OMat"}, "values": {"bulk_modulus_GPa": null, "shear_modulus_GPa": null, "young_modulus_GPa": null, "poisson_ratio": null, "elastically_stable": false, "elastic_constants_GPa": {"C11": 154, "C12": 38.5, "C13": 26.7, "C22": 97.4, "C23": 35.6, "C33": 110, "C44": -2.5, "C55": 37.6, "C66": 40.9}, "density_g_per_cm3": 3.87}, "ground_state": {"method": "r²SCAN", "program": "dft", "energy_above_hull_meV_per_atom": 0, "magnetic_order": "none"}, "notes_on_the_results": {"notes": ["The crystal is mechanically unstable, and has no moduli: the strain ε₄ lowers its energy."]}, "run_times": {"this_property": ["r²SCAN relaxation in a fixed cell for the elastic constants, 7 runs (12 atoms, 80 k-points): from 6 s (1 step) to 16 s (4 steps) on 16 vCPUs (AMD EPYC), summing to 87 s."]}}